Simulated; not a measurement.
{"formula": "KGdGeS4", "space_group": "P2_1", "property": "orbital make-up of the electronic states", "method": {"name": "r²SCAN+rVV10, with Löwdin's projections of the states", "program": "our DFT code", "known_error": "In our tests on 61 crystals, our DFT code and VASP agreed within 0.05 eV on a centre and 1 point on a share nine times in ten, but another choice of orbitals often changes a share by 10 to 60% of itself, and typically moves a centre by 0.1 eV, or by 0.3 for an early metal's d and 0.7 for a metal's p."}, "notes": ["Our DFT code projects the states on free atoms' orbitals, made orthogonal by Löwdin's method, and our own script averages over energy, so counts and shares are approximate.", "A shell's centre is the mean energy of the middle 80% of its filled states, over all its element's atoms, and its marks are the means around their 10% and 90% points. Its count includes its share of the bonds, so a formally empty shell has one too.", "r²SCAN puts Gd's filled 4f states about 3 eV too high, and its empty ones too low.", "Energies are from the valence-band top, and states are counted down to −12 eV, or −17 for K 3p, Gd 5d, Ge 4s, Ge 4p and S 3p. A shell may have gaps between its marks, so its centre is a mean and needn't be a level. Weight in a distant band can pull a mark far out, and the centre too.", "The shares of the highest filled and the lowest empty state are means over any states that are degenerate with them. Those within 0.3 eV can differ, since a flatter band nearby can outweigh that state.", "The rest of the states lies in shells that aren't named, such as most elements' outer s, or in no orbital, as between the atoms. Most metals' empty p shells aren't projected on, so their neighbours' counts and shares take in part of that weight.", "The d shell of Gd is wide enough to take in part of the neighbours' states, so its weight in the filled states can be too high.", "These states are calculated without spin–orbit coupling, which would split Gd 4f.", "The remaining notes are on the crystal's structure and ground state.", "The gap in r²SCAN+rVV10 is typically 20 to 30% too narrow, by our tests.", "r²SCAN+rVV10 can choose the wrong magnetic order, or give one to a crystal that really has none."], "caution": "The crystal's structure or ground state is in some doubt; see the notes after the results.", "values": {"filled_shells": {"K 3p": {"electrons_per_atom": 6.0, "centre_eV": -12.8, "lower_mark_eV": -12.9, "upper_mark_eV": -12.5}, "Gd 5d": {"electrons_per_atom": 1.7, "centre_eV": null, "lower_mark_eV": null, "upper_mark_eV": -0.8}, "Gd 4f": {"electrons_per_atom": 7.1, "centre_eV": -4.19, "lower_mark_eV": -4.2, "upper_mark_eV": -4.1}, "Ge 4s": {"electrons_per_atom": 1.1, "centre_eV": -9.8, "lower_mark_eV": -13.7, "upper_mark_eV": -6.4}, "Ge 4p": {"electrons_per_atom": 2.2, "centre_eV": null, "lower_mark_eV": null, "upper_mark_eV": -2.6}, "S 3p": {"electrons_per_atom": 4.7, "centre_eV": -1.8, "lower_mark_eV": -4.3, "upper_mark_eV": -0.5}}, "shares_within_0.3_eV_of_the_valence_band_top_percent": {"S 3p": 94, "Gd 5d": 3, "Gd 4f": 1, "the rest": 2}, "shares_within_0.3_eV_of_the_conduction_band_bottom_percent": {"Gd 4f": 91, "Gd 5d": 4, "S 3p": 2, "Ge 4s": 2, "the rest": 2}, "shares_of_the_highest_filled_state_percent": {"S 3p": 93, "Gd 5d": 4, "Gd 4f": 1, "the rest": 2}, "shares_of_the_lowest_empty_state_percent": {"Gd 5d": 33, "Gd 4f": 24, "S 3p": 18, "Ge 4s": 16, "Ge 4p": 1, "the rest": 8}}, "structure": {"cell": {"a": 6.497, "b": 6.655, "c": 8.528, "beta": 107.82}, "sites": [["K", "2a", 0.2378, 0, 0.437], ["Gd", "2a", 0.2701, 0.0151, 0.9472], ["Ge", "2a", 0.2788, 0.4811, 0.1794], ["S", "2a", 0.0785, 0.4787, 0.3428], ["S", "2a", 0.0707, 0.4206, 0.9252], ["S", "2a", 0.4726, 0.7418, 0.7749], ["S", "2a", 0.4847, 0.7519, 0.2085]], "relaxed_in": "r²SCAN+rVV10", "starting_structure": "a calculated one from the Materials Project"}, "ground_state": {"method": "r²SCAN+rVV10", "program": "our DFT code", "energy_above_hull_meV_per_atom": 0, "magnetic_order": "antiferromagnetic", "kind_of_order_is_decided_in_this_method": false}, "notes_on_the_results": {"notes": ["Part of Gd 5d lies far down, among the s bands, which pull its lower mark down to −11.9 eV, and can pull its centre too, which comes out at −3.29 eV, so neither is given as a value.", "Part of Ge 4p lies far down, among the s bands, which pull its lower mark down to −11.9 eV, and can pull its centre too, which comes out at −6.11 eV, so neither is given as a value.", "The highest energy at which K 3p holds most of the states is −12.66 eV, and the next band begins 0.50 eV above that.", "The remaining notes are on the crystal's structure and ground state.", "The magnetic order is undecided, since the lowest states are too close to rank with confidence.", "The gap depends on the order: in r²SCAN+rVV10 and on the same k-points, another state, with a net moment of 7.0 μB per formula unit, has a gap that is 0.08 eV narrower."]}, "run_times": {"this_property": ["Our DFT code, r²SCAN+rVV10 single point with density of states (14 atoms, 48 k-points, 567-point k-mesh for the density of states, spin-polarised): 4.3 min on 16 vCPUs (AMD EPYC)."]}}